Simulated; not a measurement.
{"formula": "Li2CaNbF8", "space_group": "I-4", "property": "orbital make-up of the electronic states", "method": {"name": "r²SCAN, with Löwdin's projections of the states", "program": "our DFT code", "known_error": "In our tests on 61 crystals, our DFT code and VASP agreed within 0.05 eV on a centre and 1 point on a share nine times in ten, but another choice of orbitals often changes a share by 10 to 60% of itself, and typically moves a centre by 0.1 eV, or by 0.3 for an early metal's d and 0.7 for a metal's p."}, "notes": ["Our DFT code projects the states on free atoms' orbitals, made orthogonal by Löwdin's method, and our own script averages over energy, so counts and shares are approximate.", "A shell's centre is the mean energy of the middle 80% of its filled states, over all its element's atoms, and its marks are the means around their 10% and 90% points. Its count includes its share of the bonds, so a formally empty shell has one too.", "What a shell has below the lowest energy that is counted, as in the 2s bands of N, O and F, is left out, so its count can be short.", "Energies are from the valence-band top, and states are counted down to −12 eV. A shell may have gaps between its marks, so its centre is a mean and needn't be a level. Weight in a distant band can pull a mark far out, and the centre too.", "The shares of the highest filled and the lowest empty state are means over any states that are degenerate with them. Those within 0.3 eV can differ, since a flatter band nearby can outweigh that state.", "The rest of the states lies in shells that aren't named, such as most elements' outer s, or in no orbital, as between the atoms. Most metals' empty p shells aren't projected on, so their neighbours' counts and shares take in part of that weight.", "The empty d shell of Ca is projected on for the shares, and not for the counts.", "The d shell of Ca is wide enough to take in part of the neighbours' states, so its weight in the filled states can be too high.", "The remaining notes are on the crystal's structure and ground state.", "r²SCAN can choose the wrong magnetic order, or give one to a crystal that really has none."], "caution": "The crystal's structure or ground state is in some doubt; see the notes after the results.", "values": {"filled_shells": {"Nb 4d": {"electrons_per_atom": 2.5, "centre_eV": -5.37, "lower_mark_eV": -7.9, "upper_mark_eV": 0.0}, "F 2p": {"electrons_per_atom": 5.7, "centre_eV": -6.12, "lower_mark_eV": -7.7, "upper_mark_eV": -4.9}}, "shares_within_0.3_eV_of_the_valence_band_top_percent": {"Nb 4d": 79, "F 2p": 17, "the rest": 4}, "shares_within_0.3_eV_of_the_conduction_band_bottom_percent": {"Nb 4d": 75, "F 2p": 18, "Ca 3d": 1, "the rest": 7}, "shares_of_the_highest_filled_state_percent": {"Nb 4d": 76, "F 2p": 18, "the rest": 6}, "shares_of_the_lowest_empty_state_percent": {"Nb 4d": 75, "F 2p": 16, "Ca 3d": 1, "the rest": 8}, "other_spins_edge_below_the_valence_band_top_eV": 4.62, "other_spins_edge_above_the_conduction_band_bottom_eV": 0.61, "top_and_bottom_have_opposite_spins": false}, "structure": {"cell": {"a": 5.092, "c": 10.363}, "sites": [["Li", "2a", 0, 0, 0], ["Li", "2c", 0, 0.5, 0.25], ["Ca", "2b", 0, 0, 0.5], ["Nb", "2d", 0, 0.5, 0.75], ["F", "8g", 0.1415, 0.2923, 0.9093], ["F", "8g", 0.1846, 0.7826, 0.3234]], "relaxed_in": "r²SCAN", "starting_structure": "a calculated one from the Open Quantum Materials Database"}, "ground_state": {"method": "r²SCAN", "program": "our DFT code", "energy_above_hull_meV_per_atom": 0, "magnetic_order": "ferromagnetic", "kind_of_order_is_decided_in_this_method": false}, "notes_on_the_results": {"notes": ["The remaining notes are on the crystal's structure and ground state.", "The magnetic order is undecided, since the lowest states are too close to rank with confidence.", "The gap depends on the order: in r²SCAN and on the same k-points, another state, with opposed spins and no net moment, has a gap that is 0.09 eV wider.", "Without a U, the gap in r²SCAN of a compound with moments on an open d shell can be several times too narrow."]}, "run_times": {"this_property": ["Our DFT code, r²SCAN single point with density of states, 2 runs (12 atoms, 6×6×6 k-mesh, 12×12×12 k-mesh for the density of states, spin-polarised): 52 to 55 s each on 16 vCPUs (Intel Xeon).", "Of these, the runs added for the analysis of the shells (methods run: r²SCAN) used 14 vCPU-minutes.", "Of these, the runs added for the analysis of the band edges (methods run: r²SCAN) used 15 vCPU-minutes.", "A calculation may also rest on runs that weren't added for it."]}}